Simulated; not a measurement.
{"film": "hydrogenated amorphous silicon carbonitride (SiCN:H) with 39% H", "gas": "HF", "bond": "Si–C", "reaction": "Si–C + HF → Si–F + H–C", "method": "Plane-wave PAW DFT in VASP 6.6.1, at Γ, in fixed periodic cells with one molecule and no spin. The learned potential PET-MAD, with D3(BJ), proposed paths from each bond's roomiest sides, chose the bonds that DFT repeats, and chose the optimiser's steps. r²SCAN+rVV10 converged every minimum and saddle on its own forces at 400 eV, and relaxed down both sides of each saddle. Vibrations, and the energies that an outcome or a doubt quotes, are also at those settings. The other energies are single points at those structures, at 600 eV and with harder PAW datasets for most non-metals, in r²SCAN+rVV10, r²SCAN, rev-vdW-DF2 and PBE0-D3(BJ), of which the last three may prefer other structures. The top and the products were also tried as a triplet and with opposed spins, in r²SCAN+rVV10.", "cells": "The film is modelled by 5 periodic cells, with no surface, which were chosen from 12 for a low energy and a wide gap. Each was built from chosen groups, with no dangling bond, by Wooten, Winer and Weaire's bond switching on our own rough springs, at a chosen 1.9 g/cm³, so its chemistry is assumed, and a deposited film has more defects. The learned potential PET-MAD-S 1.6 then relaxed each, with or without a brief anneal, and kept whichever of 50 or more local disturbances lowered it, and r²SCAN+rVV10 relaxed it to zero stress. This record uses 3 of them, with their atoms relaxed again in VASP.", "atoms_in_a_cell": {"Si": 36, "N": 22, "C": 28, "H": 54}, "check_against_measurements": "These reactions missed our check against the literature, which is thin, and covers only H₂O and H₂ at Si–O, Ge–O, Si–Si and Si–N. With zero-point energies, r²SCAN+rVV10's lowest energies of reaction were 0.5 to 1.6 eV under four measured enthalpies, in silica, a sodium silicate and amorphous silicon, with one sign right. That mean error of 1.1 eV, or 530% of their size, misses both our first mark of 35% and the looser 0.3 eV that replaced it. Looking afterwards, we found each measured value between our lowest and typical ones, so these quickly made cells' most strained bonds are probably weaker than those that such measurements see. Only two of three measured orders were right, as H₂ came out harder to free from silicon than from its nitride. Two barriers met their mark of 25% on average, which says little: H₂'s release from silicon was 36% too high, and SiO₂'s typical barrier for H₂O matched a value that a model only extrapolates from the growth of cracks.", "known_errors": "In 14 such reactions of small molecules, all four functionals put the top too low against CCSD(T), by 0.16 to 0.23 eV on average (12 to 18%). So their agreement doesn't bound the error, and a rate may be 10³ to 10⁴ times too high at 25 °C, though tunnelling would raise the true one. Their energies of reaction were 0.03 to 0.05 eV off (4 to 8%). At 26 bonds in films, none of them a sulphide or selenide, our second DFT code agreed in r²SCAN+rVV10 to about 0.01 eV (1 to 2%). So did a 2×2×2 mesh, but for In₂O₃ and silicon's Si–Si, where it was 0.05 to 0.08 eV higher (3 to 13%). The search can miss the molecule's lowest pose near a bond, which leaves a barrier too low. The rest is by the learned potential. In a cell twice as wide, tops moved by 0.05 eV on average (3%) and products by 0.08 eV (13%), mostly down. The choice of random bonds leaves a typical value unsure by about 0.2 eV (11% of a top, and 27% of an energy of reaction), and a lowest value depends on these cells' few most strained bonds. In eight cases of silicon's compounds with no metal, a search with twice the effort moved no lowest or median top or energy of reaction by over 0.07 eV (7% of their mean size).", "definitions": "The molecule H–Y splits across one of the film's bonds M–X, to give M–Y and X–H. Here M is Si, X is C, and Y is the molecule's F. Energies over the free gas include the strain of making room in a cell of fixed volume, which a surface would spare, and which can outweigh the bonds' own energies in a dense film or for a large molecule. The molecule reacts alone, inside the film. A second molecule, a surface, a charge or a radical can lower the barrier greatly. Other reactions, as where H goes to an atom that isn't bonded to M, weren't searched, and may be easier or end lower. These products too may lie lower once they have moved further apart. The top is the path's highest saddle, and the barrier counts from the lowest minimum found before it, which is usually the intact molecule near the bond or bound to M. Its way through the film to that minimum isn't included, and may be the slower step. The potential also proposed other forms of the molecule and of the products near the path's two ends, and the ways between those and the path weren't followed. The energy of reaction is that of the products' lowest form found. Where the film relaxed lower once the gas was taken away, energies count from that. Rates are for one bond, by harmonic transition-state theory, with no tunnelling or back reaction. Only the molecule, M, X and X's own H vibrate, none more softly than 60 cm⁻¹. A prefactor goes with the barrier as given, and so holds the zero-point term. The rate at 1 bar is the rate once there times the chance that a molecule is there, in equilibrium with an ideal gas, and free energies have each gas at 1 bar. The film needn't last at these temperatures.", "search": "The cells have 216 such bonds. The potential searched 24 at random, and 24 more whose tops or products were their cell's lowest in a quicker look at the rest. At the random ones it found a saddle at 17, the molecule splitting at another bond first at 3, other bonds reacting too or instead at 2, products that didn't last at 1 and no path at 1. Those counts aren't DFT's.", "summary_eV": {"the lowest top over the free gas": {"r²SCAN+rVV10": 0.18, "r²SCAN": 0.31, "rev-vdW-DF2": 0.23, "PBE0-D3(BJ)": 0.33}, "the barrier at the bond with the lowest top": {"r²SCAN": 0.57, "rev-vdW-DF2": 0.55, "PBE0-D3(BJ)": 0.64}, "the lowest energy of reaction": {"r²SCAN+rVV10": -2.65, "r²SCAN": -2.54, "rev-vdW-DF2": -2.42, "PBE0-D3(BJ)": -2.48}, "a typical top over the free gas": {"r²SCAN+rVV10": 1.68, "r²SCAN": 1.83, "rev-vdW-DF2": 1.66, "PBE0-D3(BJ)": 1.85, "note": "It's over 3 bonds."}, "a typical barrier": {"r²SCAN+rVV10": 2.18, "r²SCAN": 2.19, "rev-vdW-DF2": 2.12, "PBE0-D3(BJ)": 2.26, "note": "It's over 3 bonds."}, "a typical energy of reaction": {"r²SCAN+rVV10": -0.33, "r²SCAN": -0.19, "rev-vdW-DF2": -0.16, "PBE0-D3(BJ)": -0.2, "note": "It's over 3 bonds."}}, "methods_agree_on": {"the sign of the lowest energy of reaction": true, "the sign of a typical energy of reaction": true, "the order of the bonds' tops": true, "the order of their energies of reaction": true}, "bonds": [{"cell": 1, "atoms_M_and_X": [16, 74], "chosen_for": "a low top", "outcome": "The path has one saddle.", "over_the_free_gas_and_the_bare_film_eV": {"before the top": {"r²SCAN": -0.26, "rev-vdW-DF2": -0.32, "PBE0-D3(BJ)": -0.31}, "top": {"r²SCAN+rVV10": 0.18, "r²SCAN": 0.31, "rev-vdW-DF2": 0.23, "PBE0-D3(BJ)": 0.33}, "products": {"r²SCAN+rVV10": -1.78, "r²SCAN": -1.66, "rev-vdW-DF2": -1.46, "PBE0-D3(BJ)": -1.67}}, "barrier_eV": {"r²SCAN": 0.57, "rev-vdW-DF2": 0.55, "PBE0-D3(BJ)": 0.64}, "r²SCAN+rVV10": {"zero-point_energies_to_add_eV": {"before the top": 0.05, "top": -0.05, "products": 0.14}, "top's_imaginary_wavenumber_with_the_rest_of_the_film_held_per_cm": 593, "bare_film": {"M's_neighbours_Å": "N 1.77, N 1.80, C 1.89, C 1.92", "X's_neighbours_Å": "H 1.10, Si 1.88, Si 1.89, Si 1.92", "angles_at_X_from_M_degrees": [93, 102, 146], "distances_Å": {"M–X": 1.92}, "Bader_charges": {"M": 2.87, "X": -2.11}, "gap_at_Γ_eV": {"r²SCAN+rVV10": 3.94, "PBE0-D3(BJ)": 5.49}}, "before the top": {"distances_Å": {"M–X": 1.95, "M–Y": 3.17, "Y–H": 0.96, "X–H": 1.93}, "Bader_charges": {"M": 2.87, "X": -2.12, "Y": -0.79, "H": 0.71}, "Y's_neighbours_Å": "H 0.96", "gap_at_Γ_eV": {"r²SCAN+rVV10": 4.03, "PBE0-D3(BJ)": 5.6}}, "top": {"distances_Å": {"M–X": 2.11, "M–Y": 2.24, "Y–H": 1.19, "X–H": 1.33}, "Bader_charges": {"M": 2.89, "X": -2.0, "Y": -0.78, "H": 0.5}, "gap_at_Γ_eV": {"r²SCAN+rVV10": 4.01, "PBE0-D3(BJ)": 5.57}}, "products": {"distances_Å": {"M–X": 3.06, "M–Y": 1.62, "Y–H": 1.88, "X–H": 1.09}, "Bader_charges": {"M": 3.02, "X": -1.46, "Y": -0.87, "H": 0.06}, "Y's_neighbours_Å": "Si 1.62", "gap_at_Γ_eV": {"r²SCAN+rVV10": 4.05, "PBE0-D3(BJ)": 5.57}}, "atoms_about_M_at_the_top_Å": "Si(M) 0.00 0.00 0.00; N -0.80 -1.16 1.04; N 1.09 0.86 1.10; C -1.63 0.80 -0.63; H(H) 1.14 -1.01 -1.30; C(X) 0.91 0.16 -1.90; F(Y) 1.29 -1.78 -0.41; H -0.03 0.55 -2.28; H -2.19 -0.11 -0.83; H -0.25 -1.99 1.24; Si 0.18 1.95 2.12; Si 2.10 1.58 -1.60; H 2.81 -1.15 1.47; H -1.34 0.20 -3.58; Si 1.23 -0.67 -3.62; H 0.08 -1.60 -3.81; H 3.03 -2.04 -2.68; C 2.85 -1.54 -3.64", "rates": {"25 °C": {"log10_prefactor_per_s": 13.8, "log10_rate_once_there_per_s": 4.3, "log10_rate_at_1_bar_per_s": 3.6, "its_range_over_the_methods": [1.2, 3.6], "free_energy_of_reaction_eV": -1.23}, "400 °C": {"log10_prefactor_per_s": 12.8, "log10_rate_once_there_per_s": 8.6, "log10_rate_at_1_bar_per_s": 4.8, "its_range_over_the_methods": [3.7, 4.8], "free_energy_of_reaction_eV": -0.65}, "900 °C": {"log10_prefactor_per_s": 12.5, "log10_rate_once_there_per_s": 10.1, "log10_rate_at_1_bar_per_s": 5.3, "its_range_over_the_methods": [4.7, 5.3], "free_energy_of_reaction_eV": 0.11}}}}, {"cell": 1, "atoms_M_and_X": [27, 74], "chosen_for": "low products", "outcome": "The path has one saddle.", "over_the_free_gas_and_the_bare_film_eV": {"before the top": {"r²SCAN": -0.26, "rev-vdW-DF2": -0.32, "PBE0-D3(BJ)": -0.31}, "top": {"r²SCAN+rVV10": 0.61, "r²SCAN": 0.72, "rev-vdW-DF2": 0.59, "PBE0-D3(BJ)": 0.76}, "products": {"r²SCAN+rVV10": -2.65, "r²SCAN": -2.54, "rev-vdW-DF2": -2.42, "PBE0-D3(BJ)": -2.48}}, "barrier_eV": {"r²SCAN+rVV10": 0.99, "r²SCAN": 0.98, "rev-vdW-DF2": 0.91, "PBE0-D3(BJ)": 1.07}, "r²SCAN+rVV10": {"zero-point_energies_to_add_eV": {"before the top": 0.05, "top": -0.02, "products": 0.11}, "top's_imaginary_wavenumber_with_the_rest_of_the_film_held_per_cm": 325, "bare_film": {"M's_neighbours_Å": "H 1.49, N 1.77, C 1.85, C 1.89", "X's_neighbours_Å": "H 1.10, Si 1.88, Si 1.89, Si 1.92", "angles_at_X_from_M_degrees": [90, 110, 146], "distances_Å": {"M–X": 1.89}, "Bader_charges": {"M": 2.83, "X": -2.11}, "gap_at_Γ_eV": {"r²SCAN+rVV10": 3.94, "PBE0-D3(BJ)": 5.49}}, "before the top": {"distances_Å": {"M–X": 1.92, "M–Y": 3.28, "Y–H": 0.96, "X–H": 1.92}, "Bader_charges": {"M": 2.83, "X": -2.12, "Y": -0.79, "H": 0.71}, "Y's_neighbours_Å": "H 0.96", "gap_at_Γ_eV": {"r²SCAN+rVV10": 4.03, "PBE0-D3(BJ)": 5.59}}, "top": {"distances_Å": {"M–X": 2.12, "M–Y": 2.12, "Y–H": 1.36, "X–H": 1.21}, "Bader_charges": {"M": 2.82, "X": -1.9, "Y": -0.81, "H": 0.4}, "gap_at_Γ_eV": {"r²SCAN+rVV10": 4.15, "PBE0-D3(BJ)": 5.71}}, "products": {"distances_Å": {"M–X": 3.7, "M–Y": 1.62, "Y–H": 3.4, "X–H": 1.1}, "Bader_charges": {"M": 2.96, "X": -1.43, "Y": -0.87, "H": 0.0}, "Y's_neighbours_Å": "Si 1.62", "gap_at_Γ_eV": {"r²SCAN+rVV10": 4.03, "PBE0-D3(BJ)": 5.58}}, "atoms_about_M_at_the_top_Å": "Si(M) 0.00 0.00 0.00; H -1.28 -0.65 -0.37; N 0.03 1.22 -1.30; C 1.70 -0.67 -0.17; H(H) -0.15 -0.15 1.98; F(Y) -0.16 -1.44 1.55; C(X) -0.33 1.04 1.82; H -1.26 1.27 1.29; H 1.61 -1.33 -1.05; H -0.85 1.37 -1.77; H 1.94 -1.33 0.66; H -2.56 1.22 0.00; Si 0.85 2.52 1.95; H -2.69 -2.15 1.40; Si -1.26 1.17 3.55; C 2.20 1.86 3.21; C -2.89 1.87 2.93; H -2.05 -3.07 2.74", "rates": {"25 °C": {"log10_prefactor_per_s": 13.2, "log10_rate_once_there_per_s": -3.6, "log10_rate_at_1_bar_per_s": -4.2, "its_range_over_the_methods": [-6.8, -3.9], "free_energy_of_reaction_eV": -2.12}, "400 °C": {"log10_prefactor_per_s": 12.4, "log10_rate_once_there_per_s": 5.0, "log10_rate_at_1_bar_per_s": 1.2, "its_range_over_the_methods": [0.1, 1.4], "free_energy_of_reaction_eV": -1.55}, "900 °C": {"log10_prefactor_per_s": 12.2, "log10_rate_once_there_per_s": 8.0, "log10_rate_at_1_bar_per_s": 3.2, "its_range_over_the_methods": [2.5, 3.3], "free_energy_of_reaction_eV": -0.81}}}}, {"cell": 2, "atoms_M_and_X": [7, 70], "chosen_for": "a low top", "outcome": "The path has one saddle. The barrier counts from another minimum of the molecule's, which lies 0.27 eV under the path's start.", "over_the_free_gas_and_the_bare_film_eV": {"before the top": {"r²SCAN+rVV10": -0.61, "r²SCAN": -0.47, "rev-vdW-DF2": -0.55, "PBE0-D3(BJ)": -0.51}, "top": {"r²SCAN+rVV10": 0.51, "r²SCAN": 0.67, "rev-vdW-DF2": 0.53, "PBE0-D3(BJ)": 0.7}, "products": {"r²SCAN+rVV10": -1.63, "r²SCAN": -1.48, "rev-vdW-DF2": -1.4, "PBE0-D3(BJ)": -1.44}}, "barrier_eV": {"r²SCAN+rVV10": 1.12, "r²SCAN": 1.13, "rev-vdW-DF2": 1.08, "PBE0-D3(BJ)": 1.2}, "r²SCAN+rVV10": {"zero-point_energies_to_add_eV": {"before the top": 0.07, "top": -0.06, "products": 0.13}, "top's_imaginary_wavenumber_with_the_rest_of_the_film_held_per_cm": 722, "bare_film": {"M's_neighbours_Å": "C 1.87, C 1.88, C 1.90, C 1.91", "X's_neighbours_Å": "H 1.10, Si 1.87, Si 1.89, Si 1.95", "angles_at_X_from_M_degrees": [85, 104, 123], "distances_Å": {"M–X": 1.87}, "Bader_charges": {"M": 2.68, "X": -2.07}, "gap_at_Γ_eV": {"r²SCAN+rVV10": 3.89, "PBE0-D3(BJ)": 5.46}}, "before the top": {"distances_Å": {"M–X": 1.87, "M–Y": 4.43, "Y–H": 0.99, "X–H": 4.55}, "Bader_charges": {"M": 2.68, "X": -2.08, "Y": -0.81, "H": 0.71}, "Y's_neighbours_Å": "H 0.99", "gap_at_Γ_eV": {"r²SCAN+rVV10": 4.06, "PBE0-D3(BJ)": 5.6}}, "top": {"distances_Å": {"M–X": 2.06, "M–Y": 2.12, "Y–H": 1.24, "X–H": 1.32}, "Bader_charges": {"M": 2.75, "X": -1.92, "Y": -0.79, "H": 0.45}, "gap_at_Γ_eV": {"r²SCAN+rVV10": 3.81, "PBE0-D3(BJ)": 5.35}}, "products": {"distances_Å": {"M–X": 2.99, "M–Y": 1.63, "Y–H": 2.13, "X–H": 1.09}, "Bader_charges": {"M": 2.9, "X": -1.43, "Y": -0.88, "H": 0.05}, "Y's_neighbours_Å": "Si 1.63", "gap_at_Γ_eV": {"r²SCAN+rVV10": 4.08, "PBE0-D3(BJ)": 5.67}}, "atoms_about_M_at_the_top_Å": "Si(M) 0.00 0.00 0.00; H(H) -0.44 1.54 0.94; C 1.79 -0.07 -0.50; C -0.57 -0.24 -1.80; C -0.23 -1.77 0.68; C(X) -0.77 0.61 1.81; F(Y) -0.23 2.11 -0.14; Si 1.46 -1.97 -0.13; Si 1.16 0.43 -2.21; Si -0.20 -1.14 2.42; C -2.90 -0.48 -0.12; Si -2.02 -2.14 0.10; H -0.54 1.41 2.54; Si -2.39 0.20 -1.80; Si -2.64 0.56 1.41; H -2.26 2.59 -1.14; C 1.27 2.21 -2.58; H 0.27 2.65 -2.53; H -3.08 1.97 1.23; H 0.31 4.13 -0.89; H -3.01 0.23 3.68", "rates": {"25 °C": {"log10_prefactor_per_s": 14.5, "log10_rate_once_there_per_s": -4.4, "log10_rate_at_1_bar_per_s": -4.4, "its_range_over_the_methods": [-5.9, -3.7], "free_energy_of_reaction_eV": -1.07}, "400 °C": {"log10_prefactor_per_s": 13.4, "log10_rate_once_there_per_s": 5.0, "log10_rate_at_1_bar_per_s": 2.3, "its_range_over_the_methods": [0.9, 2.3], "free_energy_of_reaction_eV": -0.48}, "900 °C": {"log10_prefactor_per_s": 13.1, "log10_rate_once_there_per_s": 8.3, "log10_rate_at_1_bar_per_s": 3.9, "its_range_over_the_methods": [3.1, 3.9], "free_energy_of_reaction_eV": 0.3}}}}, {"cell": 2, "atoms_M_and_X": [8, 81], "chosen_for": "being typical", "outcome": "The path has one saddle. The products' lowest form is 0.14 eV under the path's own end.", "over_the_free_gas_and_the_bare_film_eV": {"before the top": {"r²SCAN+rVV10": -0.41, "r²SCAN": -0.26, "rev-vdW-DF2": -0.36, "PBE0-D3(BJ)": -0.3}, "top": {"r²SCAN+rVV10": 1.69, "r²SCAN": 1.85, "rev-vdW-DF2": 1.68, "PBE0-D3(BJ)": 1.89}, "products": {"r²SCAN+rVV10": -0.56, "r²SCAN": -0.41, "rev-vdW-DF2": -0.35, "PBE0-D3(BJ)": -0.41}}, "barrier_eV": {"r²SCAN+rVV10": 2.1, "r²SCAN": 2.11, "rev-vdW-DF2": 2.04, "PBE0-D3(BJ)": 2.19}, "r²SCAN+rVV10": {"zero-point_energies_to_add_eV": {"before the top": 0.08, "top": -0.02, "products": 0.16}, "top's_imaginary_wavenumber_with_the_rest_of_the_film_held_per_cm": 526, "bare_film": {"M's_neighbours_Å": "N 1.72, N 1.78, N 1.79, C 1.89", "X's_neighbours_Å": "H 1.10, H 1.10, Si 1.89, Si 1.91", "angles_at_X_from_M_degrees": [107, 110, 115], "distances_Å": {"M–X": 1.89}, "Bader_charges": {"M": 3.0, "X": -1.45}, "gap_at_Γ_eV": {"r²SCAN+rVV10": 3.89, "PBE0-D3(BJ)": 5.46}}, "before the top": {"distances_Å": {"M–X": 1.88, "M–Y": 3.12, "Y–H": 0.99, "X–H": 2.81}, "Bader_charges": {"M": 2.99, "X": -1.43, "Y": -0.8, "H": 0.71}, "Y's_neighbours_Å": "H 0.99", "gap_at_Γ_eV": {"r²SCAN+rVV10": 3.92, "PBE0-D3(BJ)": 5.48}}, "top": {"distances_Å": {"M–X": 2.38, "M–Y": 2.16, "Y–H": 1.31, "X–H": 1.23}, "Bader_charges": {"M": 3.0, "X": -1.11, "Y": -0.8, "H": 0.29}, "gap_at_Γ_eV": {"r²SCAN+rVV10": 3.69, "PBE0-D3(BJ)": 5.24}}, "products": {"distances_Å": {"M–X": 3.46, "M–Y": 1.61, "Y–H": 2.11, "X–H": 1.09}, "Bader_charges": {"M": 3.13, "X": -0.64, "Y": -0.87, "H": 0.0}, "Y's_neighbours_Å": "Si 1.61", "gap_at_Γ_eV": {"r²SCAN+rVV10": 3.88, "PBE0-D3(BJ)": 5.45}}, "atoms_about_M_at_the_top_Å": "Si(M) 0.00 0.00 0.00; N -1.52 0.44 0.55; N 0.07 -0.02 -1.73; N 0.38 -1.63 0.69; H(H) 1.10 1.40 0.56; F(Y) 0.32 2.13 -0.20; C(X) 1.98 0.72 1.09; H 1.80 -0.02 1.87; Si 1.90 -2.27 -0.03; Si -1.33 -0.75 -2.54; Si -2.98 0.10 -0.32; H 2.23 1.66 1.63; Si 3.39 0.34 -0.09; H -0.37 2.70 -2.27; H -1.73 3.02 0.69; H 1.20 1.31 3.85; H 1.42 4.05 1.81", "rates": {"25 °C": {"log10_prefactor_per_s": 14.1, "log10_rate_once_there_per_s": -21.5, "log10_rate_at_1_bar_per_s": -22.5, "its_range_over_the_methods": [-25.7, -22.3], "free_energy_of_reaction_eV": 0.01}, "400 °C": {"log10_prefactor_per_s": 13.3, "log10_rate_once_there_per_s": -2.4, "log10_rate_at_1_bar_per_s": -6.9, "its_range_over_the_methods": [-8.3, -6.8], "free_energy_of_reaction_eV": 0.59}, "900 °C": {"log10_prefactor_per_s": 13.1, "log10_rate_once_there_per_s": 4.1, "log10_rate_at_1_bar_per_s": -1.4, "its_range_over_the_methods": [-2.3, -1.4], "free_energy_of_reaction_eV": 1.36}}}}, {"cell": 2, "atoms_M_and_X": [29, 63], "chosen_for": "being typical", "outcome": "The path has one saddle.", "over_the_free_gas_and_the_bare_film_eV": {"before the top": {"r²SCAN+rVV10": -0.41, "r²SCAN": -0.26, "rev-vdW-DF2": -0.36, "PBE0-D3(BJ)": -0.3}, "top": {"r²SCAN+rVV10": 1.62, "r²SCAN": 1.77, "rev-vdW-DF2": 1.56, "PBE0-D3(BJ)": 1.8}, "products": {"r²SCAN+rVV10": -0.57, "r²SCAN": -0.44, "rev-vdW-DF2": -0.37, "PBE0-D3(BJ)": -0.44}}, "barrier_eV": {"r²SCAN+rVV10": 2.03, "r²SCAN": 2.03, "rev-vdW-DF2": 1.92, "PBE0-D3(BJ)": 2.1}, "r²SCAN+rVV10": {"zero-point_energies_to_add_eV": {"before the top": 0.06, "top": -0.05, "products": 0.11}, "top's_imaginary_wavenumber_with_the_rest_of_the_film_held_per_cm": 510, "bare_film": {"M's_neighbours_Å": "N 1.75, C 1.87, C 1.88, C 1.91", "X's_neighbours_Å": "Si 1.87, Si 1.88, Si 1.91, Si 1.91", "angles_at_X_from_M_degrees": [99, 102, 108], "distances_Å": {"M–X": 1.91}, "Bader_charges": {"M": 2.85, "X": -2.76}, "gap_at_Γ_eV": {"r²SCAN+rVV10": 3.89, "PBE0-D3(BJ)": 5.46}}, "before the top": {"distances_Å": {"M–X": 1.91, "M–Y": 3.22, "Y–H": 0.99, "X–H": 2.92}, "Bader_charges": {"M": 2.84, "X": -2.73, "Y": -0.8, "H": 0.71}, "Y's_neighbours_Å": "H 0.99", "gap_at_Γ_eV": {"r²SCAN+rVV10": 3.91, "PBE0-D3(BJ)": 5.48}}, "top": {"distances_Å": {"M–X": 2.32, "M–Y": 2.11, "Y–H": 1.25, "X–H": 1.28}, "Bader_charges": {"M": 2.82, "X": -2.45, "Y": -0.78, "H": 0.37}, "gap_at_Γ_eV": {"r²SCAN+rVV10": 3.79, "PBE0-D3(BJ)": 5.31}}, "products": {"distances_Å": {"M–X": 3.36, "M–Y": 1.61, "Y–H": 2.2, "X–H": 1.09}, "Bader_charges": {"M": 2.97, "X": -2.12, "Y": -0.87, "H": 0.05}, "Y's_neighbours_Å": "Si 1.61", "gap_at_Γ_eV": {"r²SCAN+rVV10": 3.91, "PBE0-D3(BJ)": 5.49}}, "atoms_about_M_at_the_top_Å": "Si(M) 0.00 0.00 0.00; N -0.15 -1.30 -1.20; C 0.86 1.50 -0.64; H(H) 1.16 -0.24 1.43; C -1.73 0.51 0.48; F(Y) 0.45 0.64 1.95; C(X) 1.86 -1.11 0.82; H -2.23 0.76 -0.47; H 0.92 2.21 0.19; H -1.67 1.41 1.10; H 1.89 1.27 -0.94; H -2.34 -0.23 0.99; Si -0.26 -0.79 -2.87; H 2.38 -0.61 -1.87; Si 2.58 -1.67 -0.86; Si 1.08 -2.53 1.83; N -0.45 -2.07 2.58; H 3.01 1.40 1.06; Si 3.17 0.04 1.62; H 2.29 0.72 3.74; C 3.06 -0.01 3.45; H 4.57 -0.31 1.23", "rates": {"25 °C": {"log10_prefactor_per_s": 14.1, "log10_rate_once_there_per_s": -20.2, "log10_rate_at_1_bar_per_s": -21.0, "its_range_over_the_methods": [-23.9, -19.8], "free_energy_of_reaction_eV": -0.04}, "400 °C": {"log10_prefactor_per_s": 13.2, "log10_rate_once_there_per_s": -2.0, "log10_rate_at_1_bar_per_s": -6.2, "its_range_over_the_methods": [-7.5, -5.7], "free_energy_of_reaction_eV": 0.55}, "900 °C": {"log10_prefactor_per_s": 13.0, "log10_rate_once_there_per_s": 4.2, "log10_rate_at_1_bar_per_s": -1.0, "its_range_over_the_methods": [-1.8, -0.8], "free_energy_of_reaction_eV": 1.3}}}}, {"cell": 3, "atoms_M_and_X": [14, 70], "chosen_for": "being typical", "outcome": "The path has one saddle. The barrier counts from another minimum of the molecule's, which lies 0.15 eV under the path's start. The products' lowest form is 0.09 eV under the path's own end.", "over_the_free_gas_and_the_bare_film_eV": {"before the top": {"r²SCAN+rVV10": -0.7, "r²SCAN": -0.57, "rev-vdW-DF2": -0.66, "PBE0-D3(BJ)": -0.63}, "top": {"r²SCAN+rVV10": 1.71, "r²SCAN": 1.87, "rev-vdW-DF2": 1.74, "PBE0-D3(BJ)": 1.87}, "products": {"r²SCAN+rVV10": 0.14, "r²SCAN": 0.27, "rev-vdW-DF2": 0.25, "PBE0-D3(BJ)": 0.27}}, "barrier_eV": {"r²SCAN+rVV10": 2.42, "r²SCAN": 2.44, "rev-vdW-DF2": 2.4, "PBE0-D3(BJ)": 2.5}, "r²SCAN+rVV10": {"zero-point_energies_to_add_eV": {"before the top": 0.07, "top": -0.04, "products": 0.12}, "top's_imaginary_wavenumber_with_the_rest_of_the_film_held_per_cm": 325, "bare_film": {"M's_neighbours_Å": "H 1.49, N 1.76, C 1.85, C 1.89", "X's_neighbours_Å": "H 1.10, Si 1.85, Si 1.85, Si 1.89", "angles_at_X_from_M_degrees": [106, 110, 116], "distances_Å": {"M–X": 1.85}, "Bader_charges": {"M": 2.83, "X": -2.12}, "gap_at_Γ_eV": {"r²SCAN+rVV10": 4.08, "PBE0-D3(BJ)": 5.67}}, "before the top": {"distances_Å": {"M–X": 1.85, "M–Y": 4.8, "Y–H": 0.99, "X–H": 6.22}, "Bader_charges": {"M": 2.83, "X": -2.1, "Y": -0.8, "H": 0.7}, "Y's_neighbours_Å": "H 0.99", "gap_at_Γ_eV": {"r²SCAN+rVV10": 4.12, "PBE0-D3(BJ)": 5.69}}, "top": {"distances_Å": {"M–X": 2.04, "M–Y": 1.94, "Y–H": 1.39, "X–H": 1.24}, "Bader_charges": {"M": 2.89, "X": -1.96, "Y": -0.82, "H": 0.38}, "gap_at_Γ_eV": {"r²SCAN+rVV10": 4.03, "PBE0-D3(BJ)": 5.62}}, "products": {"distances_Å": {"M–X": 2.82, "M–Y": 1.62, "Y–H": 3.56, "X–H": 1.08}, "Bader_charges": {"M": 2.92, "X": -1.38, "Y": -0.88, "H": -0.09}, "Y's_neighbours_Å": "Si 1.62", "gap_at_Γ_eV": {"r²SCAN+rVV10": 4.09, "PBE0-D3(BJ)": 5.68}}, "atoms_about_M_at_the_top_Å": "Si(M) 0.00 0.00 0.00; H -0.84 -0.55 1.09; N 0.73 1.57 -0.18; H(H) -1.19 0.07 -1.35; F(Y) -1.62 1.00 -0.40; C 1.64 -1.04 0.35; C(X) -0.40 -0.72 -1.87; H -1.27 -0.46 -2.54; Si 1.96 1.94 0.94; Si 0.62 2.63 -1.54; Si 0.78 0.17 -3.11; Si -0.76 -2.57 -1.96; H -3.25 0.18 -0.73; N 0.09 1.76 -2.96; H -3.19 -0.36 -2.42; C -3.75 -0.43 -1.48; H -3.71 1.06 1.54; N -1.10 -2.84 -3.68", "rates": {"25 °C": {"log10_prefactor_per_s": 13.7, "log10_rate_once_there_per_s": -27.1, "log10_rate_at_1_bar_per_s": -27.1, "its_range_over_the_methods": [-28.6, -26.8], "free_energy_of_reaction_eV": 0.67}, "400 °C": {"log10_prefactor_per_s": 12.8, "log10_rate_once_there_per_s": -5.3, "log10_rate_at_1_bar_per_s": -7.1, "its_range_over_the_methods": [-8.2, -7.1], "free_energy_of_reaction_eV": 1.24}, "900 °C": {"log10_prefactor_per_s": 12.6, "log10_rate_once_there_per_s": 2.2, "log10_rate_at_1_bar_per_s": -1.6, "its_range_over_the_methods": [-2.3, -1.6], "free_energy_of_reaction_eV": 1.98}}}}], "run_times": ["r²SCAN+rVV10 relaxation of the film alone, in VASP, 3 runs (140 atoms): 214 to 271 s each on 16 vCPUs (AMD EPYC, Intel Xeon).", "a search for the reaction's paths with the learned potential PET-MAD and D3(BJ), 3 runs (142 atoms): 7,850 to 9,370 s each on 8 vCPUs (AMD EPYC).", "r²SCAN+rVV10 search for the saddle and its two sides, in VASP, with the learned potential PET-MAD choosing the steps, 6 runs (142 atoms): 1,406 to 3,039 s each on 16 vCPUs (AMD EPYC, Intel Xeon).", "r²SCAN+rVV10 relaxation of the products, in VASP, with the learned potential PET-MAD choosing the steps, 6 runs (142 atoms): 155 to 283 s each on 16 vCPUs (AMD EPYC).", "single points in r²SCAN+rVV10, then rev-vdW-DF2, then r²SCAN, then PBE0-D3(BJ), in VASP, 22 runs (2 to 142 atoms): 238 to 1,494 s each on 16 vCPUs (AMD EPYC, Intel Xeon).", "r²SCAN+rVV10 vibrations of the reacting atoms, by finite differences, in VASP, 24 runs (140 to 142 atoms): 590 to 2,080 s each on 16 vCPUs (AMD EPYC, Intel Xeon).", "r²SCAN+rVV10 single points with no spin, opposed spins and as a triplet, in VASP, 12 runs (142 atoms): 401 to 868 s each on 16 vCPUs (AMD EPYC, Intel Xeon).", "r²SCAN+rVV10 relaxation of the film once the gas is taken out, in VASP, with the learned potential PET-MAD choosing the steps, 6 runs (140 atoms): 219 to 393 s each on 16 vCPUs (AMD EPYC).", "r²SCAN+rVV10 relaxation and vibrations of the free gas, in VASP (2 atoms): 341 s on 16 vCPUs (Intel Xeon)."]}